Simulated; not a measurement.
{"material": "amorphous Zr₅₁B₂₀Si₁₅P₁₄", "family": "amorphous metals", "design": {"base": "Zr", "second": "B", "second_percent": 20, "third": "P", "third_percent": 14, "fourth": "Si", "fourth_percent": 15}, "nominal_atomic_percent": {"B": 20.0, "P": 14.0, "Si": 15.0, "Zr": 51.0}, "method": "The learned potential PET-MAD-S 1.6 cooled 6 melts of about 100 atoms (starting temperature 3800 to 4200 K) at 100 to 110 K/ps, with its pressure corrected to DFT's, to 45% of their starting temperature, and then to 300 K in a few ps. r²SCAN then relaxed each glass's atoms and volume at 0 K. So fast a quench leaves more disorder than a real glass has, and the composition may really crystallise or unmix. VASP then calculated the cells in r²SCAN at one k-point, without spin. A cell counts as relaxed if no force is over 0.15 eV/Å. A learned potential proposes how the ions follow a strain, and directions in which it slides are pinned. That can leave one cell's modulus a fifth too high. The moduli are Voigt's averages, an upper bound. Neighbours are counted within the mean of their solid-angle shells (but within 0.4 Å of the sum of their covalent radii for a pair of B or P with B, Si, P or Ge), and their means are over the atoms. The mean bond length averages each kind of bond's median. In the list of neighbours alone, the pairs of Zr with any metal are instead counted up to the first minimum in each pair's radial distribution function, pooled over our metallic glasses: 4.18 Å for Zr–Zr. Those minima are broad, and cutoffs that were 0.1 Å shorter would lower the count around Zr by 2%. The longest of those pairs needn't touch. The solid-angle shells leave out a large atom's furthest neighbours, so the mean coordination number is under this list's average of 11.9, and the mean bond length is shorter than it would be over this list's pairs. Counts up to those minima weren't in the check against measurements. The formation energy is from the elements' crystals and molecules, whose runs had their own cutoff and k-meshes, with no correction.", "check_against_measurements": {"summary": "Against measurements on amorphous metals, this method's mean error, and its root-mean-square error in a change, were: density 3% high and 9% (31 cases); Young's modulus 9% low and 17% (58 cases, and 2 with no value). Over amorphous materials of all sorts, they were 1% high and 2% for 50 bond lengths, and 1% high and 13% for 53 coordination numbers. No formation energy or thermal conductivity was compared. Magnetisations were compared almost only for alloys rich in Fe, Co and Ni. The spins start parallel, so a dilute alloy can keep a moment here and really be no ferromagnet, as Co₄₅Y₅₅ did, with 0.12 T.", "properties": {"density": {"bar": "missed, with an error in a change of 9%, against a bar of 5.5% and 80% for predicting no change", "least_change_taken_as_resolved": "10%"}, "Young's modulus": {"bar": "missed, with an error in a change of 17% (20% among films), against a bar of 11% and 81% for predicting no change", "least_change_taken_as_resolved": "22%"}}}, "caution": "Some of these results are doubtful; see the notes after them.", "density_g_per_cm3": {"mean": 5.564, "standard_error": 0.014, "cells": 6}, "youngs_modulus_gpa": null, "mean_coordination": {"mean": 10.383, "standard_error": 0.031, "cells": 6}, "mean_bond_length_angstrom": {"mean": 2.849, "standard_error": 0.005, "cells": 6}, "formation_energy_ev_per_atom": {"mean": -0.7, "standard_error": 0.005, "cells": 6}, "reuss_lower_bound_on_youngs_modulus_gpa": null, "neighbours": {"B": {"B": {"number": 1.05, "median_distance_angstrom": 1.718}, "P": {"number": 0.183, "median_distance_angstrom": 1.984}, "Si": {"number": 0.392, "median_distance_angstrom": 2.086}, "Zr": {"number": 5.942, "median_distance_angstrom": 2.538}}, "P": {"B": {"number": 0.262, "median_distance_angstrom": 1.984}, "Si": {"number": 0.143, "median_distance_angstrom": 2.422}, "Zr": {"number": 6.917, "median_distance_angstrom": 2.704}}, "Si": {"B": {"number": 0.522, "median_distance_angstrom": 2.086}, "P": {"number": 0.133, "median_distance_angstrom": 2.422}, "Si": {"number": 0.822, "median_distance_angstrom": 2.816}, "Zr": {"number": 7.489, "median_distance_angstrom": 2.821}}, "Zr": {"B": {"number": 2.33, "median_distance_angstrom": 2.538}, "P": {"number": 1.899, "median_distance_angstrom": 2.704}, "Si": {"number": 2.203, "median_distance_angstrom": 2.821}, "Zr": {"number": 9.379, "median_distance_angstrom": 3.437}}}, "notes_on_the_results": {"why_null": "Values of youngs_modulus_gpa and reuss_lower_bound_on_youngs_modulus_gpa that aren't known to be sound are left out.", "remarks": ["For Si–Si, over half of the pairs counted lie more than 0.4 Å beyond the sum of their covalent radii, so the figures may take in near contacts as well as bonds."]}, "run_times": ["melt and quench on the learned potential PET-MAD-S 1.6 (with VASP's single points, to correct its pressure), 6 runs (100 atoms): 5,342 to 6,918 s each on 4 vCPUs (AMD EPYC).", "r²SCAN relaxation in VASP, 6 runs (100 atoms): 904 to 2,539 s each on 16 vCPUs (AMD EPYC, Intel Xeon).", "r²SCAN elastic constants in VASP, 6 runs (100 atoms): 1,326 to 2,163 s each on 16 vCPUs (AMD EPYC, Intel Xeon)."]}